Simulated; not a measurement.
{"formula": "AgAuF3", "space_group": "Pmmn", "property": "orbital make-up of the electronic states", "method": {"name": "r²SCAN, with Löwdin's projections of the states", "program": "our DFT code", "known_error": "In our tests on 61 crystals, our DFT code and VASP agreed within 0.05 eV on a centre and 1 point on a share nine times in ten, but another choice of orbitals often changes a share by 10 to 60% of itself, and typically moves a centre by 0.1 eV, or by 0.3 for an early metal's d and 0.7 for a metal's p."}, "notes": ["Our DFT code projects the states on free atoms' orbitals, made orthogonal by Löwdin's method, and our own script averages over energy, so counts and shares are approximate.", "A shell's centre is the mean energy of the middle 80% of its filled states, over all its element's atoms, and its marks are the means around their 10% and 90% points. Its count includes its share of the bonds, so a formally empty shell has one too.", "What a shell has below the lowest energy that is counted, as in the 2s bands of N, O and F, is left out, so its count can be short.", "Energies are from the valence-band top, and states are counted down to −12 eV. A shell may have gaps between its marks, so its centre is a mean and needn't be a level. Weight in a distant band can pull a mark far out, and the centre too.", "The shares of the highest filled and the lowest empty state are means over any states that are degenerate with them. Those within 0.3 eV can differ, since a flatter band nearby can outweigh that state.", "The rest of the states lies in shells that aren't named, such as most elements' outer s, or in no orbital, as between the atoms. Most metals' empty p shells aren't projected on, so their neighbours' counts and shares take in part of that weight.", "These states are calculated without spin–orbit coupling, which would split Au 5d.", "The remaining notes are on the crystal's structure and ground state.", "r²SCAN can choose the wrong magnetic order, or give one to a crystal that really has none."], "caution": "The crystal's structure or ground state is in some doubt; see the notes after the results.", "values": {"filled_shells": {"Ag 4d": {"electrons_per_atom": 9.9, "centre_eV": -2.03, "lower_mark_eV": -3.5, "upper_mark_eV": -1.3}, "Au 5d": {"electrons_per_atom": 9.1, "centre_eV": -3.44, "lower_mark_eV": -6.5, "upper_mark_eV": -1.5}, "F 2p": {"electrons_per_atom": 5.6, "centre_eV": -4.67, "lower_mark_eV": -6.8, "upper_mark_eV": -2.1}}, "shares_within_0.3_eV_of_the_valence_band_top_percent": {"Au 5d": 48, "F 2p": 35, "Ag 4d": 6, "the rest": 10}, "shares_within_0.3_eV_of_the_conduction_band_bottom_percent": {"Au 5d": 57, "F 2p": 34, "Ag 4d": 2, "the rest": 7}, "shares_of_the_highest_filled_state_percent": {"Au 5d": 48, "F 2p": 39, "Ag 4d": 4, "the rest": 9}, "shares_of_the_lowest_empty_state_percent": {"Au 5d": 59, "F 2p": 31, "Ag 4d": 2, "the rest": 8}}, "structure": {"origin_choice": 2, "cell": {"a": 5.296, "b": 6.574, "c": 4.283}, "sites": [["Ag", "2a", 0.25, 0.25, 0.1024], ["Au", "2b", 0.25, 0.75, 0.6079], ["F", "2b", 0.25, 0.75, 0.1112], ["F", "4e", 0.25, 0.0541, 0.6162]], "relaxed_in": "r²SCAN", "starting_structure": "a calculated one from the Alexandria database"}, "ground_state": {"method": "r²SCAN", "program": "our DFT code", "energy_above_hull_meV_per_atom": 122, "magnetic_order": "antiferromagnetic"}, "notes_on_the_results": {"notes": ["The remaining notes are on the crystal's structure and ground state.", "The crystal's relaxation began in space group P2_1/m with 10 atoms in the primitive cell, and ended within 0.03 Å of the higher symmetry of space group Pmmn.", "In r²SCAN, a gap as narrow as this crystal's is often half the real one, or less."]}, "run_times": {"this_property": ["Our DFT code, r²SCAN single point with density of states (20 atoms, 120 k-points, 693-point k-mesh for the density of states, spin-polarised): 77 s on 16 vCPUs (Intel Xeon)."]}}